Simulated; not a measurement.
{"series": "Guests making the same hops into vacancies of amorphous Ta₅₀C₂₅N₂₅, in which only the guest changes", "guest": "Ge", "host": "amorphous Ta₅₀C₂₅N₂₅", "what": "One Ge atom on a site of Ta, hopping into a vacancy of that site's element beside it. A real glass needn't diffuse by vacancies, which can close up, above all when it's warm.", "method": "Plane-wave PAW DFT in our DFT code, in neutral cells at the host's own lattice, with a Gaussian smearing of 0.1 eV and no vibrational terms. r²SCAN relaxed the atoms to about 0.025 eV/Å, and ran climbing-image elastic bands to 0.06, at the one k-point (¼, ¼, ¼) and without the program's default test that a top has only one unstable direction. Its energies are single points with a search for lower electronic states, on a shifted 2×2×2 mesh, with a smooth cutoff centred on 510 eV, and are extrapolated to no smearing. PBEsol and RPBE have the same structures, scaled to the host's volume in that functional, with no relaxation or search of their own, so a very low barrier can come out negative. They start from r²SCAN's state, or for a foreign guest from V to Ni afresh, with a moment on it.", "search": "The learned potential PET-MAD-S 1.6 tried 24 random vacancies, each with up to three of its nearest like atoms. 22 stayed open at both ends of a hop with a barrier, and each took its easiest such hop. r²SCAN ran 12 of them for the host's own atom, and these are among those that it confirmed. So they aren't a fair sample of all its sites, and probably favour that atom over a guest. A guest starts from that atom's band. The potential also relaxed three bowed paths for it, and r²SCAN ran the lowest that went another way, if that was about as low. Other neighbours' hops, and the vacancy's way back round the guest, weren't tried.", "definitions": "The substitution energy is that of exchanging a host atom for the guest, with both elements as reservoirs. It and the binding count from any lower state to which the host relaxed once its atom was put back (host_settled_by_eV). A vacancy's formation energy is against its own element too. The binding is positive where the guest makes the vacancy cheaper to form. The barrier is the path's top over its start. The activation over the host's own atom is the guest's barrier, less that atom's on the same hop and less the binding. An element's reference is its crystal, relaxed in each functional: diamond-type Ge; body-centred cubic Ta. A rate is (kT/h) exp(−barrier/kT), with that prefactor assumed, for a guest that is already at the start. It ignores the hop back, and so is no rate of diffusion. Neighbours lie within 0.45 Å of the sum of the two covalent radii. Charges and volumes are Bader's, and are null where the program warned of unstable basins at or beside the guest, and for Be, whose charges proved erratic. Moments are Hirshfeld's, and in a host that is otherwise no magnet a small one on the cell alone may be an artefact. atoms_near lists those within 3.6 Å of the guest, by their x, y and z from it in Å. band is at the one k-point, and gives each image's distance of the guest from its start in Å, and its energy in eV. Of the other bands, an unfinished one was usually stopped as too high, so its top is no saddle, and one to no well ends under 0.05 eV below its top. band's_warnings are the program's own codes. estimated_change_at_a_relaxed_volume_eV comes from the pressures and the bulk modulus, and isn't included in any value.", "lab_check": "This sort of host hasn't been checked. In metallic glasses, changes between guests in the main method's mean activation over the host's own atom missed those in measured activation energies of diffusion by 105% of their size.", "known_errors": "Sites differ, and one guest's barriers in one host scatter by a median 60% of their mean. A missed path leaves a barrier too high. Twice as many bowed paths from another seed moved 48 barriers by a mean of 0.000 eV (0.0% of their mean size). Going from the one k-point to the mesh moved 1309 barriers of voids and vacancies by a mean of 0.05 eV (5% of their mean size), and a 3×3×3 mesh then moved 16 voids' barriers by a mean of 0.02 eV (1% of their mean size). VASP's r²SCAN, on the same structures, differed from 23 barriers by a mean of 0.005 eV (0.5% of their mean size). The test of a top's order left 13 voids' barriers unchanged, 12 of them in metallic glasses. Three more, in trial cells of nitrides, gave no comparison, as the repeat found a lower start. No larger cell was tried.", "the_host": {"cells": "3 periodic cells with no surface, chosen from four or five for a low energy and no strong Bragg peak, though so small a cell can be partly ordered or demixed. Learned potentials quenched them from the melt (NEP89, under 1 GPa, at about 800 K/ps; PET-MAD-S 1.6 at about 400 K/ps), with springs to keep hot anions from pairing. The learned PET-MAD-S 1.6 annealed each briefly and kept whichever of 370 or more local disturbances, swaps of unlike atoms among them, lowered it, and r²SCAN relaxed it to about zero stress. Such a glass can still settle further, and a deposited film can be more porous, less pure or crystalline.", "atoms_in_a_cell": {"C": 28, "N": 28, "Ta": 56}, "in_r²SCAN_without_spin": {"density_g_cm3": 13.26, "one_cell's_rough_bulk_modulus_GPa": 240, "states_at_the_Fermi_level_per_eV_and_atom": 0.29, "mean_Bader_charges_e": {"C": -1.75, "N": -1.7, "Ta": 1.73}}}, "over_the_hops": {"on_Ta_sites": {"substitution_energy_eV": {"count": 4, "mean": {"r²SCAN": 3.03, "PBEsol": 2.95, "RPBE": 2.78}, "r²SCAN's_range": [2.04, 3.92], "r²SCAN's_standard_error": 0.46, "methods'_agreement_beyond_0.05_eV": {"on_each_member's_sign": {"agree": 4, "disagree": 0}, "on_each_pair's_order": {"agree": 6, "disagree": 0}}}, "binding_to_the_vacancy_eV": {"count": 2, "mean": {"r²SCAN": -0.54, "PBEsol": -0.39, "RPBE": -0.41}, "r²SCAN's_range": [-0.92, -0.16], "r²SCAN's_standard_error": 0.38, "methods'_agreement_beyond_0.05_eV": {"on_each_member's_sign": {"agree": 2, "disagree": 0}, "on_each_pair's_order": {"agree": 1, "disagree": 0}}}, "barrier_eV": {"count": 2, "mean": {"r²SCAN": 0.19, "PBEsol": 0.1, "RPBE": 0.14}, "r²SCAN's_range": [0.12, 0.26], "r²SCAN's_standard_error": 0.07, "methods'_agreement_beyond_0.05_eV": {"on_each_member's_sign": {"agree": 1, "disagree": 0, "too_close_to_tell": 1}, "on_each_pair's_order": {"agree": 1, "disagree": 0}}}, "activation_over_the_host's_own_atom_eV": {"count": 2, "mean": {"r²SCAN": -0.32, "PBEsol": -0.49, "RPBE": -0.38}, "r²SCAN's_range": [-0.71, 0.07], "r²SCAN's_standard_error": 0.39, "methods'_agreement_beyond_0.05_eV": {"on_each_member's_sign": {"agree": 1, "disagree": 1}, "on_each_pair's_order": {"agree": 1, "disagree": 0}}}}}, "hops": [{"hop": 1, "cell": 1, "between_sites_of": "Ta", "no_barrier": "The guest hardly rests at its start, as its path rises by under 0.05 eV, on the band or in the single points.", "no_binding": "The pair falls from its start with hardly any barrier, so that is no resting place.", "substitution_energy_eV": {"r²SCAN": 2.46, "PBEsol": 2.32, "RPBE": 2.3}, "barrier_of_the_host's_own_atom_eV": {"r²SCAN": 1.54, "PBEsol": 1.58, "RPBE": 1.54}, "vacancy's_formation_energy_with_no_guest_eV": {"r²SCAN": 2.7, "PBEsol": 3.16, "RPBE": 2.43}, "in_r²SCAN": {"with_no_vacancy": {"distance_from_the_site_Å": 0.2, "neighbours": {"C": {"count": 2, "shortest_Å": 2.09, "mean_Å": 2.14}, "Ta": {"count": 8, "shortest_Å": 2.74, "mean_Å": 2.94}}, "charge_e": -0.1, "volume_Å³": 16.5, "moment_μB": 0.0}, "at_the_start": {"neighbours": {"C": {"count": 2, "shortest_Å": 2.04, "mean_Å": 2.06}, "Ta": {"count": 7, "shortest_Å": 2.79, "mean_Å": 2.97}}, "charge_e": 0.15, "volume_Å³": 17.7, "moment_μB": 0.0, "atoms_near": "C 0.63 1.88 0.46; C 0.06 -1.26 -1.64; C -2.28 -1.39 0.48; Ta 1.38 0.74 2.31; Ta -2.70 0.49 -0.61; Ta -1.84 -0.18 2.23; Ta -0.28 0.41 -2.88; Ta 0.54 -2.88 -0.56; Ta -0.28 2.92 -1.27; Ta -1.00 2.62 1.59; N -1.90 1.76 -2.11; Ta 1.40 -2.24 2.21; C 1.13 1.81 -2.71; Ta -2.07 -2.30 -1.63; C -2.89 1.46 1.33; C -0.47 1.29 3.32"}}}, {"hop": 2, "cell": 2, "between_sites_of": "Ta", "left_the_site": "With no vacancy beside it, the guest slid 1.2 Å off the site.", "barrier_eV": {"r²SCAN": 0.26, "PBEsol": 0.14, "RPBE": 0.19}, "end_over_start_eV": {"r²SCAN": -0.16, "PBEsol": -0.37, "RPBE": -0.15}, "substitution_energy_eV": {"r²SCAN": 2.04, "PBEsol": 2.22, "RPBE": 1.88}, "binding_to_the_vacancy_eV": {"r²SCAN": -0.92, "PBEsol": -0.66, "RPBE": -0.63}, "activation_over_the_host's_own_atom_eV": {"r²SCAN": 0.07, "PBEsol": -0.32, "RPBE": -0.09}, "barrier_of_the_host's_own_atom_eV": {"r²SCAN": 1.11, "PBEsol": 1.12, "RPBE": 0.91}, "vacancy's_formation_energy_with_no_guest_eV": {"r²SCAN": 2.4, "PBEsol": 2.93, "RPBE": 2.15}, "log10_of_the_hop's_rate_per_s": {"100 °C": {"r²SCAN": 9.4, "PBEsol": 11.0, "RPBE": 10.4, "spread": 1.6}, "400 °C": {"r²SCAN": 11.2, "PBEsol": 12.1, "RPBE": 11.8, "spread": 0.9}}, "in_r²SCAN": {"with_no_vacancy": {"distance_from_the_site_Å": 1.2, "neighbours": {"C": {"count": 1, "shortest_Å": 2.1, "mean_Å": 2.1}, "Ta": {"count": 5, "shortest_Å": 2.5, "mean_Å": 2.74}}, "charge_e": -0.39, "volume_Å³": 18.8, "moment_μB": 0.0}, "at_the_start": {"neighbours": {"C": {"count": 2, "shortest_Å": 2.04, "mean_Å": 2.07}, "Ta": {"count": 6, "shortest_Å": 2.78, "mean_Å": 3.07}}, "charge_e": 0.56, "volume_Å³": 16.8, "moment_μB": 0.0, "atoms_near": "C 0.55 1.22 1.54; C 0.27 1.20 -1.70; N -2.39 -1.00 -0.96; Ta -0.18 2.77 0.10; C 0.93 -1.80 -1.95; Ta -0.84 -2.58 -1.08; Ta -1.90 0.85 2.06; N -2.11 -1.15 1.70; C 0.24 -3.03 0.69; C 1.12 2.40 -1.69; Ta -2.79 1.03 -1.18; Ta -0.30 -0.47 -3.20; Ta 1.42 0.00 3.02"}, "at_the_top": {"neighbours": {"C": {"count": 2, "shortest_Å": 2.05, "mean_Å": 2.11}, "Ta": {"count": 2, "shortest_Å": 2.95, "mean_Å": 3.01}}, "charge_e": 0.86, "volume_Å³": 17.3, "moment_μB": 0.0, "atoms_near": "C -0.40 1.27 1.55; C -0.55 1.25 -1.68; C 0.09 -1.71 -1.91; Ta -1.00 2.77 0.07; C 0.31 2.45 -1.75; Ta 0.60 0.07 3.01; C -0.59 -2.97 0.65; C 2.36 -2.06 0.62; N -3.03 -0.94 -0.99; Ta -1.68 -2.66 -1.15; Ta -1.14 -0.43 -3.17; C 2.75 0.09 -2.00; Ta 0.87 -2.63 2.03; Ta -2.69 0.91 2.04; Ta 1.24 -3.16 -0.86; N -2.91 -1.07 1.66"}, "moving_most_across_the_top": "the guest", "at_the_end": {"neighbours": {"C": {"count": 3, "shortest_Å": 2.06, "mean_Å": 2.14}, "Ta": {"count": 5, "shortest_Å": 3.01, "mean_Å": 3.17}}, "charge_e": 0.97, "volume_Å³": 16.3, "moment_μB": 0.0}, "jump_Å": 1.89, "neighbours_left_behind": 6, "other_atoms_that_moved_over_1_Å": [], "band": [[0.0, 0.0], [0.8, 0.27], [1.4, 0.09], [1.7, 0.01], [1.9, -0.17], [2.0, -0.24], [1.9, -0.22]], "band's_warnings": ["neb_end_point"], "other_bands'_tops_eV": ["0.27"], "moved_with_spin": false, "rise_in_the_cell's_pressure_from_start_to_top_GPa": -0.42, "estimated_change_at_a_relaxed_volume_eV": {"barrier": 0.01}}}, {"hop": 3, "cell": 2, "between_sites_of": "Ta", "barrier_eV": {"r²SCAN": 0.12, "PBEsol": 0.05, "RPBE": 0.1}, "end_over_start_eV": {"r²SCAN": -1.4, "PBEsol": -1.45, "RPBE": -1.31}, "substitution_energy_eV": {"r²SCAN": 3.69, "PBEsol": 3.47, "RPBE": 3.38}, "binding_to_the_vacancy_eV": {"r²SCAN": -0.16, "PBEsol": -0.12, "RPBE": -0.18}, "activation_over_the_host's_own_atom_eV": {"r²SCAN": -0.71, "PBEsol": -0.66, "RPBE": -0.67}, "barrier_of_the_host's_own_atom_eV": {"r²SCAN": 0.99, "PBEsol": 0.83, "RPBE": 0.94}, "vacancy's_formation_energy_with_no_guest_eV": {"r²SCAN": 2.45, "PBEsol": 3.0, "RPBE": 2.22}, "log10_of_the_hop's_rate_per_s": {"100 °C": {"r²SCAN": 11.3, "PBEsol": 12.2, "RPBE": 11.6, "spread": 0.9}, "400 °C": {"r²SCAN": 12.2, "PBEsol": 12.8, "RPBE": 12.4, "spread": 0.6}}, "in_r²SCAN": {"with_no_vacancy": {"distance_from_the_site_Å": 0.1, "neighbours": {"C": {"count": 2, "shortest_Å": 1.96, "mean_Å": 2.13}, "N": {"count": 1, "shortest_Å": 2.3, "mean_Å": 2.3}, "Ta": {"count": 9, "shortest_Å": 2.73, "mean_Å": 3.05}}, "charge_e": 0.45, "volume_Å³": 14.5, "moment_μB": 0.0}, "at_the_start": {"neighbours": {"C": {"count": 2, "shortest_Å": 2.01, "mean_Å": 2.1}, "N": {"count": 1, "shortest_Å": 2.1, "mean_Å": 2.1}, "Ta": {"count": 8, "shortest_Å": 2.81, "mean_Å": 3.03}}, "charge_e": 0.74, "volume_Å³": 14.1, "moment_μB": 0.0, "atoms_near": "C -1.24 0.10 -1.58; N 1.21 0.96 1.42; C -1.40 0.83 1.47; C 1.65 1.06 -1.73; Ta -2.81 -0.09 -0.09; Ta 0.70 -2.81 0.27; Ta 2.65 -0.82 -1.02; Ta -0.16 -0.16 2.97; C 1.10 -2.10 -1.87; Ta -1.13 -2.20 -1.78; Ta 2.43 -0.65 1.79; Ta 0.53 -0.20 -3.11; N 0.94 -1.98 2.29; Ta 2.56 2.02 -0.03; C -2.85 0.96 1.86"}, "at_the_top": {"neighbours": {"C": {"count": 2, "shortest_Å": 2.02, "mean_Å": 2.04}, "N": {"count": 1, "shortest_Å": 2.08, "mean_Å": 2.08}, "Ta": {"count": 7, "shortest_Å": 2.89, "mean_Å": 3.14}}, "charge_e": 0.92, "volume_Å³": 14.6, "moment_μB": 0.0, "atoms_near": "C -1.29 -0.42 -1.49; C -1.35 0.31 1.53; N 1.28 0.41 1.59; C 1.72 0.48 -1.68; Ta -2.80 -0.70 0.06; Ta 2.60 1.47 0.07; Ta -0.11 -0.68 3.02; Ta 2.69 -1.37 -0.93; Ta 0.58 -0.76 -3.05; Ta 2.47 -1.19 1.90; Ta -1.08 -2.69 -1.68; C 1.14 -2.62 -1.76; C -2.79 0.57 1.91; Ta -1.93 2.02 -2.01; Ta 0.87 2.31 -2.41; Ta 0.76 -3.38 0.34; N 0.97 -2.51 2.35"}, "moving_most_across_the_top": "the guest", "at_the_end": {"neighbours": {"C": {"count": 2, "shortest_Å": 2.04, "mean_Å": 2.04}, "Ta": {"count": 4, "shortest_Å": 2.72, "mean_Å": 2.91}}, "charge_e": 0.58, "volume_Å³": 14.8, "moment_μB": 0.0}, "jump_Å": 2.32, "neighbours_left_behind": 8, "other_atoms_that_moved_over_1_Å": [], "band": [[0.0, 0.0], [0.6, 0.13], [1.0, -0.31], [1.4, -0.87], [1.7, -1.06], [2.0, -1.1], [2.3, -1.25]], "moved_with_spin": false, "rise_in_the_cell's_pressure_from_start_to_top_GPa": -0.02, "estimated_change_at_a_relaxed_volume_eV": {"barrier": 0.0}}}, {"hop": 4, "cell": 3, "between_sites_of": "Ta", "no_barrier": "From both sites the guest relaxed to within 1 Å of one place, so it makes no hop between them.", "no_binding": "The guest's places with and without the vacancy are 1.3 Å apart, so the difference between two sites might count as binding.", "substitution_energy_eV": {"r²SCAN": 3.92, "PBEsol": 3.78, "RPBE": 3.55}, "barrier_of_the_host's_own_atom_eV": {"r²SCAN": 1.76, "PBEsol": 1.78, "RPBE": 1.61}, "vacancy's_formation_energy_with_no_guest_eV": {"PBEsol": 3.62, "RPBE": 2.88}, "in_r²SCAN": {"with_no_vacancy": {"distance_from_the_site_Å": 0.5, "neighbours": {"N": {"count": 3, "shortest_Å": 2.08, "mean_Å": 2.24}, "Ta": {"count": 6, "shortest_Å": 2.71, "mean_Å": 2.82}}, "charge_e": 0.12, "volume_Å³": 16.2, "moment_μB": 0.0}, "at_the_start": {"neighbours": {"C": {"count": 1, "shortest_Å": 1.9, "mean_Å": 1.9}, "N": {"count": 3, "shortest_Å": 1.86, "mean_Å": 1.92}, "Ta": {"count": 3, "shortest_Å": 2.79, "mean_Å": 3.13}}, "charge_e": 1.9, "volume_Å³": 9.6, "moment_μB": 0.0, "atoms_near": "N -0.88 -1.63 -0.09; N 1.70 -0.52 0.57; C -1.07 1.17 1.05; N 0.03 1.16 -1.68; Ta -0.27 2.78 -0.06; N 1.50 -1.66 -2.04; Ta -2.89 -1.43 -0.48; Ta -0.32 -2.78 -1.80; N -1.87 -1.24 -2.47; Ta 3.22 -0.54 -0.82; Ta 1.90 -2.52 1.43; N -3.41 0.48 -0.67; Ta -1.17 -3.13 1.29"}}}], "run_times": ["r²SCAN relaxations and elastic bands in our DFT code, for a hop into a vacancy, 4 runs (111 atoms): 32 to 45 s each on one H200.", "searches for lower electronic states, and single points in r²SCAN, PBEsol and RPBE, in our DFT code, 6 runs (111 to 112 atoms): 37 to 116 s each on one H200.", "a search for paths on the learned potential PET-MAD-S 1.6, 4 runs (111 atoms): 635 to 813 s each on 4 vCPUs (AMD EPYC).", "r²SCAN relaxations and elastic bands in our DFT code, for a hop into a vacancy, 4 runs (111 atoms): 21 to 58 s each on one H100.", "searches for lower electronic states, and single points in r²SCAN, PBEsol and RPBE, in our DFT code, 9 runs (111 to 112 atoms): 37 to 110 s each on one H100.", "r²SCAN relaxations in our DFT code, of a guest on the host's site, 4 runs (112 atoms): 149 to 704 s each on 8 vCPUs (AMD EPYC, Intel Xeon).", "r²SCAN relaxation of an element's crystal in our DFT code, 2 runs (1 to 2 atoms): 7 to 11 s each on 8 vCPUs (AMD EPYC).", "PBEsol relaxation of an element's crystal in our DFT code, 2 runs (1 to 2 atoms): 6 to 8 s each on 8 vCPUs (AMD EPYC).", "RPBE relaxation of an element's crystal in our DFT code, 2 runs (1 to 2 atoms): 7 to 9 s each on 8 vCPUs (AMD EPYC)."]}